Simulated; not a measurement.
{"material": "P2₁/m MoTe₂(001) on I4/m Ti₅Te₄(110)", "family": "joints between two conductors", "design": {"substrate": "Ti5Te4", "film": "MoTe2 P2_1/m", "fit": 1}, "method": "One abrupt interface between two stoichiometric slabs in vacuum, at 0 K, with the film strained to the substrate. Indices are on the axes of each space group's standard setting. Each crystal was relaxed beforehand in r²SCAN+rVV10 in VASP. The learned potential PET-MAD ranked its faces and endings, and with D3 chose the arrangement, and but for magnetic metals and some other magnets set the film's thinning and inner displacements and each slab's far face, which DFT holds as they are. r²SCAN+rVV10 in our DFT code (PAW, 480 eV, dipole correction) relaxed up to 6 Å on each side of the interface, and the same atoms of each slab alone, for up to three pairs of endings. The values are those of the pair with the highest work of separation less the cost of its two cuts, which is the potential's less what the bare slabs gain in DFT.", "check_against_measurements": {"summary": "The works were compared with published values for 30 pairs. The 6 pairs of solid elements, whose values rest on estimated surface energies, were 0.27 J/m² off (root mean square), but the 24 of a metal on a carbide, nitride or boride, mostly measured as liquid drops and then raised by 28% (the median by which the solid metals' calculated surface energies exceed their liquids' measured surface tensions), were 1.3 J/m² too high on average, and their differences hardly beat predicting none (1.15 against 1.26 J/m²). The work functions of 41 faces, nearly all of elements, were 0.31 eV off, and 0.11 eV too low on average. Works between other compounds, and the distance, are unchecked. About a fifth of the library was added after this comparison: most of its magnets, ordered alloys and semimetals, every crystal of over 24 atoms, and those with Pr, Nd or a noble gas.", "properties": {"work of separation": {"bar": "missed, with an error in a change of 1.18 J/m², against a bar of 0.45 and 1.44 for predicting no change", "least_change_taken_as_resolved": "1.45 J/m²"}, "contact potential": {"bar": "missed, with an error in a change of 0.41 eV, against a bar of 0.30 and 0.82 for predicting no change", "least_change_taken_as_resolved": "0.45 eV"}}}, "warnings": ["Nothing tests how far the two crystals would react in time, or whether this interface could be grown. Other faces, endings or oxygen contents can give very different values."], "caution": "Some of these results are doubtful; see the notes after them.", "substrate": {"formula": "Ti5Te4", "space_group": "I4/m", "lattice_lengths_A": [10.152, 10.152, 3.738], "face": "(110)", "cells_in_the_ending": 1, "outer_planes_before_relaxing": "TiTe, Te at 0.8 Å, Ti at 2.0 Å, Ti at 2.4 Å", "on_the_relaxed_bare_face": "each element's outermost atom lies at a depth of 0.0 Å for Te and 0.6 Å for Ti", "bare_work_function_eV": 3.81}, "film": {"formula": "MoTe2", "space_group": "P2_1/m", "lattice_lengths_A": [6.331, 3.497, 14.167], "face": "(001)", "cells_in_the_ending": 1, "outer_planes_before_relaxing": "Te, Te at 0.6 Å, Mo₂ at 2.1 Å", "on_the_relaxed_bare_face": "each element's outermost atom lies at a depth of 0.0 Å for Te and 1.9 Å for Mo", "note": "The lattice lengths are the unstrained crystal's, and the bare levels the strained film's.", "bare_work_function_eV": 4.68}, "fit": "6 cells of MoTe₂(001) on 5 of Ti₅Te₄(110), with [110] along [1-1-1], in 134.2 Å² and 162 atoms; the film is strained by +2.7% and −1.7% in the plane and −0.3% along its normal", "values": {"work_of_separation_J_per_m2": 0.39, "shortest_distance_across_A": 3.07, "contact_potential_eV": 0.87}, "standard_errors": {"contact_potential_eV": 0.01, "shortest_distance_across_A": 0.02}, "definitions": {"work_of_separation_J_per_m2": "The energy to part the interface into two relaxed slabs, with the film still strained.", "shortest_distance_across_A": "The shortest distance between an atom of the substrate and one of the film.", "contact_potential_eV": "The film's work function less the substrate's, on the bare faces that join.", "standard_errors": "Rough allowances for tied endings, a field in a slab, charge in r²SCAN's bands or a semimetal's gap on the k-mesh. They aren't statistical, and leave out the method's own error."}, "search": ["the learned potential PET-MAD, with D3's dispersion, relaxed 32 placings of 2 pairs of endings, and has a work of separation of 0.54 J/m² for this one", "Ti₅Te₄ ends, before relaxing and in one cell of its face, in TiTe, Te at 0.8 Å, Ti at 2.0 Å, Ti at 2.4 Å", "MoTe₂ ends, before relaxing and in one cell of its face, in Te, Te at 0.6 Å, Mo₂ at 2.1 Å"], "other_endings": ["in the same DFT with MoTe₂ ending in another arrangement of the same planes, which ranks 0.00 J/m² behind: contact potential +0.90 eV and work of separation 0.39 J/m², with a bare work function of 4.70 eV for MoTe₂ and Te–Ti nearest across (its joined cell's furthest atom, of Te, moved 0.45 Å)", "another pair of endings ties with the first, in this ranking or in the potential's alone, so its values could have come first"], "bonding": "shortest distance across 3.07 Å (Te–Ti, the film's atom first); contacts within 1.17 times their covalent radii and 0.7 Å of both atoms' shortest: Te–Ti 3.0 per nm² at 3.07–3.42 Å", "structure": {"cell_A": [[-1.869, 7.179, 0.0], [-16.819, -7.179, 0.0], [0.0, 0.0, 40.32]], "symbols": "Te Ti Te Ti Ti Ti Te Ti Te Te Ti Te Ti Ti Ti Te Ti Te Te Ti Te Ti Ti Ti Te Ti Te Te Ti Te Ti Ti Ti Te Ti Te Te Ti Te Ti Ti Ti Te Ti Te Te Ti Te Ti Ti Ti Te Ti Te Te Ti Te Ti Ti Ti Te Ti Te Te Ti Te Ti Ti Ti Te Ti Te Te Ti Te Ti Ti Ti Te Ti Te Te Ti Te Ti Ti Ti Te Ti Te Te Te Mo Mo Te Te Te Te Mo Mo Te Te Te Te Mo Mo Te Te Te Te Mo Mo Te Te Te Te Mo Mo Te Te Te Te Mo Mo Te Te Te Te Mo Mo Te Te Te Te Mo Mo Te Te Te Te Mo Mo Te Te Te Te Mo Mo Te Te Te Te Mo Mo Te Te Te Te Mo Mo Te Te", "substrate_atoms": 90, "positions_from_the_learned_potential_A": [[-11.21, -1.58, 7.32], [-13.08, 0.38, 7.84], [-11.21, 2.4, 8.1], [-9.34, -2.29, 9.29], [-14.95, -0.04, 9.81], [-13.08, 2.22, 10.18], [-11.21, -2.45, 11.35], [-9.34, -0.45, 11.97], [-11.21, 1.59, 12.17], [-9.34, -1.59, 14.5], [-11.21, 0.45, 14.7], [-11.21, -4.73, 15.31], [-11.19, -2.2, 16.49], [-13.08, 0.03, 16.89], [-11.23, 2.28, 17.38], [-9.36, -2.38, 18.61], [-11.3, -0.34, 19.03], [-13.19, 1.67, 19.24], [-7.48, -1.58, 7.32], [-9.35, 0.38, 7.84], [-7.48, 2.4, 8.1], [-5.61, -2.29, 9.29], [-11.21, -0.04, 9.81], [-9.34, 2.22, 10.18], [-7.48, -2.45, 11.35], [-5.61, -0.45, 11.97], [-7.48, 1.59, 12.17], [-5.61, -1.59, 14.5], [-7.48, 0.45, 14.7], [-9.35, 2.44, 15.33], [-7.5, -2.2, 16.51], [-9.34, -0.01, 16.88], [-7.45, 2.25, 17.36], [-7.45, 4.78, 18.52], [-7.45, -0.42, 19.0], [-9.33, 1.55, 19.25], [-3.74, -1.58, 7.32], [-5.61, 0.38, 7.84], [-3.74, 2.4, 8.1], [-3.74, 4.89, 9.29], [-7.48, -0.04, 9.81], [-5.61, 2.22, 10.18], [-5.61, 4.72, 11.35], [-1.87, -0.45, 11.97], [-3.74, 1.59, 12.17], [-3.74, 5.59, 14.5], [-3.74, 0.45, 14.7], [-5.61, 2.45, 15.3], [-5.56, 4.97, 16.5], [-5.59, 0.03, 16.9], [-3.75, 2.29, 17.36], [-3.72, 4.81, 18.6], [-3.7, -0.34, 19.03], [-5.6, 1.6, 19.32], [-1.87, 5.59, 7.32], [-1.87, 0.38, 7.84], [-16.82, -4.78, 8.1], [-16.82, -2.29, 9.29], [-3.74, -0.04, 9.81], [-1.87, 2.22, 10.18], [-1.87, 4.72, 11.35], [-16.82, -0.45, 11.97], [-16.82, -5.59, 12.17], [-16.82, -1.59, 14.5], [-16.82, -6.72, 14.7], [-1.88, 2.45, 15.3], [-1.87, 4.98, 16.49], [-1.85, -0.0, 16.87], [-16.76, -4.87, 17.29], [-16.82, -2.39, 18.54], [-1.82, 6.77, 19.12], [-1.79, 1.65, 19.16], [-14.95, -1.58, 7.32], [-16.82, 0.38, 7.84], [-13.08, -4.78, 8.1], [-13.08, -2.29, 9.29], [-1.87, 7.14, 9.81], [-14.95, -4.96, 10.18], [-14.95, -2.45, 11.35], [-13.08, -0.45, 11.97], [-14.95, 1.59, 12.17], [-13.08, -1.59, 14.5], [-14.95, 0.45, 14.7], [-14.95, -4.73, 15.24], [-14.96, -2.22, 16.48], [-16.83, 0.03, 16.89], [-13.14, -4.88, 17.3], [-13.07, -2.39, 18.52], [-14.93, -0.44, 19.04], [-14.94, -5.57, 19.29], [-8.01, 1.14, 33.0], [-11.44, 2.35, 32.42], [-8.76, -0.56, 31.05], [-9.08, 2.38, 30.87], [-6.41, -0.54, 29.53], [-9.85, 0.68, 28.92], [-7.28, -2.16, 26.19], [-8.12, 1.39, 25.66], [-6.42, -0.48, 24.29], [-10.31, 1.47, 24.03], [-8.7, -0.48, 22.66], [-9.72, 3.2, 22.1], [-5.51, 3.53, 33.0], [-7.08, -2.43, 32.42], [-6.27, 1.83, 31.05], [-6.59, 4.77, 30.87], [-3.92, 1.86, 29.53], [-7.36, 3.07, 28.92], [-4.67, 0.2, 26.2], [-5.62, 3.73, 25.6], [-4.02, 1.83, 24.17], [-8.02, 3.74, 24.11], [-6.38, 1.88, 22.78], [-5.4, -1.75, 22.17], [-3.02, 5.93, 33.0], [-4.59, -0.04, 32.42], [-3.78, 4.22, 31.05], [-2.23, -0.02, 30.87], [-1.43, 4.25, 29.53], [-4.87, 5.47, 28.92], [-2.17, 2.6, 25.96], [-3.08, 6.16, 25.44], [-1.45, 4.32, 23.99], [-3.63, -1.1, 24.08], [-3.89, 4.19, 22.62], [-3.04, 0.52, 22.04], [-15.48, -6.04, 33.0], [-2.1, 2.35, 32.42], [-18.11, -0.56, 31.05], [-16.56, -4.8, 30.87], [-15.75, -0.54, 29.53], [-0.51, 0.68, 28.92], [-16.52, -2.22, 25.92], [-15.64, -5.78, 25.29], [-15.92, -0.53, 23.92], [-1.2, 1.27, 23.82], [-18.25, -0.56, 22.32], [-17.19, -4.16, 21.95], [-12.99, -3.64, 33.0], [-16.42, -2.43, 32.42], [-13.75, -5.35, 31.05], [-14.07, -2.41, 30.87], [-13.26, 1.86, 29.53], [-14.84, -4.11, 28.92], [-14.15, 0.2, 25.88], [-13.12, -3.45, 25.42], [-13.18, 1.95, 24.04], [-15.36, -3.37, 23.77], [-13.68, -5.28, 22.55], [-14.73, -1.61, 21.78], [-10.5, -1.25, 33.0], [-13.93, -0.04, 32.42], [-11.25, -2.96, 31.05], [-11.58, -0.02, 30.87], [-8.9, -2.93, 29.53], [-12.34, -1.71, 28.92], [-11.62, 2.59, 26.11], [-10.73, -0.98, 25.42], [-8.99, -2.85, 24.2], [-13.09, -1.2, 23.87], [-11.24, -2.93, 22.51], [-11.94, 0.48, 22.14]], "relaxed_positions_A": [[-11.21, -1.58, 7.32], [-13.08, 0.38, 7.84], [-11.21, 2.4, 8.1], [-9.34, -2.29, 9.29], [-14.95, -0.04, 9.81], [-13.08, 2.22, 10.18], [-11.21, -2.45, 11.35], [-9.34, -0.45, 11.97], [-11.21, 1.59, 12.17], [-9.34, -1.59, 14.5], [-11.21, 0.45, 14.7], [-11.21, -4.74, 15.33], [-11.2, -2.22, 16.48], [-13.1, 0.01, 16.9], [-11.25, 2.32, 17.41], [-9.38, -2.38, 18.6], [-11.3, -0.38, 19.0], [-13.2, 1.64, 19.26], [-7.48, -1.58, 7.32], [-9.35, 0.38, 7.84], [-7.48, 2.4, 8.1], [-5.61, -2.29, 9.29], [-11.21, -0.04, 9.81], [-9.34, 2.22, 10.18], [-7.48, -2.45, 11.35], [-5.61, -0.45, 11.97], [-7.48, 1.59, 12.17], [-5.61, -1.59, 14.5], [-7.48, 0.45, 14.7], [-9.35, 2.44, 15.37], [-7.51, -2.21, 16.51], [-9.37, -0.01, 16.89], [-7.45, 2.29, 17.39], [-7.45, 4.78, 18.52], [-7.45, -0.44, 18.93], [-9.35, 1.54, 19.26], [-3.74, -1.58, 7.32], [-5.61, 0.38, 7.84], [-3.74, 2.4, 8.1], [-3.74, 4.89, 9.29], [-7.48, -0.04, 9.81], [-5.61, 2.22, 10.18], [-5.61, 4.72, 11.35], [-1.87, -0.45, 11.97], [-3.74, 1.59, 12.17], [-3.74, 5.59, 14.5], [-3.74, 0.45, 14.7], [-5.6, 2.44, 15.35], [-5.55, 4.96, 16.5], [-5.57, 0.02, 16.9], [-3.76, 2.31, 17.41], [-3.71, 4.8, 18.61], [-3.72, -0.38, 19.02], [-5.62, 1.58, 19.35], [-1.87, 5.59, 7.32], [-1.87, 0.38, 7.84], [-16.82, -4.78, 8.1], [-16.82, -2.29, 9.29], [-3.74, -0.04, 9.81], [-1.87, 2.22, 10.18], [-1.87, 4.72, 11.35], [-16.82, -0.45, 11.97], [-16.82, -5.59, 12.17], [-16.82, -1.59, 14.5], [-16.82, -6.72, 14.7], [-1.89, 2.43, 15.35], [-1.87, 4.97, 16.49], [-1.83, -0.02, 16.89], [-16.77, -4.86, 17.3], [-16.81, -2.41, 18.53], [-1.79, 6.72, 19.14], [-1.77, 1.6, 19.18], [-14.95, -1.58, 7.32], [-16.82, 0.38, 7.84], [-13.08, -4.78, 8.1], [-13.08, -2.29, 9.29], [-1.87, 7.14, 9.81], [-14.95, -4.96, 10.18], [-14.95, -2.45, 11.35], [-13.08, -0.45, 11.97], [-14.95, 1.59, 12.17], [-13.08, -1.59, 14.5], [-14.95, 0.45, 14.7], [-14.95, -4.74, 15.27], [-14.95, -2.24, 16.49], [-16.83, 0.0, 16.9], [-13.14, -4.86, 17.32], [-13.06, -2.41, 18.52], [-14.93, -0.48, 19.03], [-14.94, -5.6, 19.29], [-7.98, 1.11, 33.23], [-11.42, 2.32, 32.65], [-8.74, -0.6, 31.28], [-9.06, 2.34, 31.09], [-6.39, -0.57, 29.75], [-9.83, 0.64, 29.15], [-7.31, -2.11, 26.31], [-8.16, 1.42, 25.76], [-6.44, -0.47, 24.39], [-10.32, 1.54, 24.12], [-8.7, -0.41, 22.75], [-9.7, 3.24, 22.18], [-5.49, 3.5, 33.23], [-7.06, -2.47, 32.65], [-6.25, 1.79, 31.28], [-6.57, 4.73, 31.09], [-3.89, 1.82, 29.75], [-7.34, 3.04, 29.15], [-4.72, 0.25, 26.32], [-5.64, 3.76, 25.73], [-4.02, 1.86, 24.29], [-8.01, 3.8, 24.21], [-6.37, 1.93, 22.88], [-5.36, -1.73, 22.26], [-3.0, 5.89, 33.23], [-4.56, -0.07, 32.65], [-3.76, 4.19, 31.28], [-2.21, -0.05, 31.09], [-1.4, 4.21, 29.75], [-4.85, 5.43, 29.15], [-2.19, 2.64, 26.1], [-3.09, 6.18, 25.55], [-1.5, 4.31, 24.1], [-3.66, -1.07, 24.2], [-3.91, 4.25, 22.72], [-3.0, 0.54, 22.17], [-15.46, -6.07, 33.23], [-2.07, 2.32, 32.65], [-18.08, -0.6, 31.28], [-16.54, -4.84, 31.09], [-15.73, -0.57, 29.75], [-0.48, 0.64, 29.15], [-16.56, -2.14, 25.99], [-15.61, -5.78, 25.42], [-15.84, -0.46, 24.01], [-1.16, 1.37, 23.94], [-18.24, -0.49, 22.44], [-17.24, -4.11, 22.01], [-12.97, -3.68, 33.23], [-16.4, -2.47, 32.65], [-13.72, -5.38, 31.28], [-14.04, -2.45, 31.09], [-13.24, 1.82, 29.75], [-14.81, -4.14, 29.15], [-14.14, 0.2, 26.02], [-13.16, -3.45, 25.51], [-13.23, 1.92, 24.16], [-15.45, -3.37, 23.86], [-13.71, -5.24, 22.59], [-14.74, -1.64, 21.86], [-10.47, -1.29, 33.23], [-13.91, -0.07, 32.65], [-11.23, -2.99, 31.28], [-11.55, -0.05, 31.09], [-8.88, -2.97, 29.75], [-12.32, -1.75, 29.15], [-11.64, 2.67, 26.19], [-10.76, -0.93, 25.53], [-8.96, -2.77, 24.29], [-13.12, -1.2, 23.96], [-11.25, -2.9, 22.63], [-11.95, 0.51, 22.24]], "largest_force_eV_per_A": 0.077}, "notes_on_the_results": {"warnings": ["MoTe₂ has few states at its Fermi level, which its faces, strain or doping can therefore move, and it's calculated without spin–orbit coupling."]}, "run_times": ["structure search with the learned potential PET-MAD and D3 (162 atoms): 241 s on 16 vCPUs (AMD EPYC).", "r²SCAN+rVV10 relaxation of a slab in our DFT code, 5 runs (72 to 162 atoms): 75 to 1,500 s each on 16 vCPUs (AMD EPYC, Intel Xeon).", "r²SCAN+rVV10 single point of a slab in our DFT code, 2 runs (162 atoms): 300 to 412 s each on 60 vCPUs (AMD EPYC, Intel Xeon).", "r²SCAN+rVV10 single point of a slab in our DFT code, 3 runs (72 to 90 atoms): 120 to 285 s each on 16 vCPUs (AMD EPYC, Intel Xeon)."]}